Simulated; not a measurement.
{"material": "amorphous Ge₃₄Sb₃₁Te₃₅", "family": "selector and phase-change alloys", "design": {"base": "Ge", "second": "Te", "second_percent": 35, "third": "Sb", "third_percent": 31, "fourth": null, "fourth_percent": 0}, "nominal_atomic_percent": {"Ge": 34.0, "Sb": 31.0, "Te": 35.0}, "method": "One cell of this glass, which learned potentials quenched from the melt and DFT then relaxed. One cell's values scatter about the glass's. The melts were cooled under a load, which was chosen to bring six trial glasses near their measured densities. So fast a quench leaves more disorder than a real glass has, and the composition may really crystallise or unmix. VASP then calculated the cells in r²SCAN+rVV10 at one k-point, without spin. A cell counts as relaxed if no force is over 0.15 eV/Å. A learned potential proposes how the ions follow a strain or a field, and directions in which it slides are pinned. That can leave one cell's modulus a fifth too high. The moduli are Voigt's averages, an upper bound. Neighbours are counted within 0.4 Å of the sum of their covalent radii but not across four-membered rings, and their means are over the atoms. The mean bond length averages each kind of bond's median. The formation energy is from the elements' crystals and molecules, whose runs had their own cutoff and k-meshes, with no correction. The electrons' responses are plain r²SCAN's. The spectrum is of independent electrons on a finer mesh, with the empty bands raised by HSE06's shift. Tauc's line is fitted where α is 100,000 to 400,000 per cm. The index is at 1550 nm, from that spectrum alone. The index leaves out the defects' absorption, below the Tauc gap or under 0.25 eV in r²SCAN. A nearly gapless cell's index can be a fifth from the others'.", "check_against_measurements": {"summary": "Against measurements on chalcogenide films and glasses, this method's mean error, and its root-mean-square error in a change, were: density 3% low and 4% (32 cases, and 1 with no value); Young's modulus 14% low and 20% (32 cases); index 7% high and 11% (18 cases); dielectric constant κ 4% high and 24% (8 cases, and 2 with no value); Tauc gap 22% low and 29% (27 cases). Over amorphous materials of all sorts, they were 1% high and 2% for 50 bond lengths, and 1% high and 13% for 53 coordination numbers. Between like materials the Tauc gap did no better than predicting no change. There were too few cases to judge dielectric constant κ. No formation energy or thermal conductivity was compared.", "properties": {"density": {"bar": "met", "least_change_taken_as_resolved": "10%"}, "Young's modulus": {"bar": "missed, with an error in a change of 20%, against a bar of 13% and 44% for predicting no change", "least_change_taken_as_resolved": "22%"}, "refractive index": {"bar": "missed, with an error in a change of 11%, against a bar of 3.5% and 22% for predicting no change", "least_change_taken_as_resolved": "13%"}, "mean bond length": {"bar": "missed, with an error in a change of 2.7% among films, against a bar of 2% and 22% for predicting no change", "least_change_taken_as_resolved": "4%"}, "mean coordination number": {"bar": "missed, with an error in a change of 13% (15% among films), against a bar of 10% and 69% for predicting no change", "least_change_taken_as_resolved": "17%"}}, "failed": {"Tauc gap, between like materials": "an error in a change of 29%, against a bar of 9% and 24% for predicting no change"}}, "doubts": ["Its gap in r²SCAN is under 0.25 eV on the spectrum's finer mesh, and defect levels often inflate such a cell's ε∞, which here is 23.8."], "atoms_in_the_cell": {"Ge": 35, "Sb": 32, "Te": 36}, "density_g_per_cm3": 5.69, "youngs_modulus_gpa": 34.328, "mean_coordination": 3.068, "mean_bond_length_angstrom": 2.722, "formation_energy_ev_per_atom": 0.085, "refractive_index": 5.239, "tauc_gap_ev": 0.301, "bulk_modulus_gpa": 22.536, "shear_modulus_gpa": 13.774, "electronic_dielectric_constant": 23.847, "hse06_gap_between_levels_at_gamma_ev": 0.613, "failures": [], "structure_from_the_learned_potential": {"cubic_cell_side_angstrom": 14.621, "positions_angstrom": {"Ge": [[7.165, 4.469, 4.15], [12.517, 11.703, 6.986], [1.375, 12.71, 4.496], [1.492, 11.202, 6.44], [8.849, 14.564, 5.613], [12.828, 3.212, 14.232], [14.399, 1.234, 10.792], [6.533, 5.571, 10.124], [10.2, 12.208, 1.524], [13.58, 1.063, 13.16], [7.967, 0.497, 3.33], [2.01, 0.111, 11.276], [8.791, 12.542, 14.136], [13.994, 7.196, 10.534], [13.98, 14.084, 4.365], [8.719, 12.097, 5.83], [4.871, 6.337, 7.061], [0.211, 6.217, 14.542], [3.186, 9.526, 5.796], [12.606, 9.458, 13.193], [6.883, 7.876, 1.654], [1.356, 8.588, 11.3], [13.474, 0.521, 2.159], [10.494, 8.632, 11.97], [11.37, 0.05, 13.395], [10.899, 1.108, 6.554], [7.372, 10.654, 13.533], [5.106, 12.39, 4.62], [12.912, 3.83, 8.018], [1.676, 2.816, 14.081], [13.349, 0.473, 6.504], [11.223, 14.495, 1.284], [5.176, 1.947, 1.08], [2.066, 10.866, 10.434], [1.38, 12.406, 8.572]], "Sb": [[6.711, 8.723, 4.164], [13.079, 8.802, 2.673], [8.468, 12.709, 10.311], [7.643, 6.369, 7.84], [0.248, 5.519, 8.683], [8.911, 10.727, 3.503], [7.962, 5.4, 1.627], [13.507, 13.554, 8.722], [10.054, 1.893, 2.477], [9.494, 1.713, 12.548], [10.15, 3.522, 0.024], [4.011, 7.95, 11.911], [7.289, 3.642, 6.966], [11.877, 2.77, 10.269], [11.417, 5.061, 3.256], [6.305, 12.146, 7.029], [6.6, 12.938, 2.437], [7.522, 0.275, 14.07], [13.345, 5.247, 12.366], [11.939, 8.68, 9.668], [3.894, 5.759, 1.188], [1.271, 5.412, 4.387], [4.738, 10.432, 10.572], [4.876, 11.658, 13.213], [6.152, 13.875, 11.786], [0.778, 3.782, 10.975], [3.837, 2.905, 9.533], [10.631, 12.373, 12.264], [7.083, 6.701, 12.48], [11.015, 9.146, 4.676], [4.101, 10.164, 3.393], [9.935, 6.009, 12.315]], "Te": [[13.744, 3.168, 2.148], [6.901, 0.337, 7.286], [8.127, 9.876, 11.059], [3.904, 5.929, 9.748], [6.39, 4.383, 14.032], [2.809, 2.98, 1.934], [2.09, 7.222, 6.491], [13.3, 10.815, 10.93], [6.642, 2.923, 10.08], [0.549, 14.494, 0.313], [11.891, 6.859, 1.017], [2.589, 5.352, 13.345], [8.851, 8.987, 0.332], [13.257, 6.44, 4.947], [3.694, 1.587, 12.692], [4.31, 14.022, 1.215], [14.088, 9.609, 6.801], [0.66, 8.849, 13.858], [3.348, 14.293, 5.019], [12.039, 12.388, 4.446], [10.054, 5.108, 9.651], [9.361, 6.841, 4.394], [3.246, 14.23, 8.997], [5.916, 2.079, 3.722], [4.363, 3.477, 6.743], [10.812, 3.715, 6.296], [12.498, 11.084, 0.742], [1.777, 7.312, 2.418], [1.636, 12.41, 12.501], [0.214, 2.545, 6.74], [10.117, 10.982, 7.744], [4.68, 8.554, 0.352], [1.548, 11.333, 2.359], [10.284, 0.767, 9.078], [5.148, 9.182, 7.435], [5.097, 6.161, 4.279]]}}, "structure_relaxed_by_dft": {"cubic_cell_side_angstrom": 14.766, "positions_angstrom": {"Ge": [[7.369, 4.388, 4.028], [12.558, 11.722, 7.046], [1.341, 12.751, 4.603], [1.414, 11.234, 6.523], [8.848, 14.537, 5.782], [14.271, 3.395, 14.761], [14.425, 1.239, 11.041], [6.576, 5.747, 10.081], [10.348, 12.294, 1.477], [13.816, 1.267, 13.518], [7.946, 0.364, 3.512], [1.894, 0.072, 11.405], [9.13, 12.797, 14.151], [14.332, 7.148, 10.566], [14.07, 14.084, 4.538], [8.833, 12.054, 5.727], [4.784, 6.364, 7.079], [14.682, 6.039, 14.68], [3.116, 9.546, 5.858], [12.629, 9.71, 13.174], [6.55, 7.889, 1.204], [1.349, 8.776, 11.47], [13.63, 0.288, 2.314], [10.743, 8.493, 11.963], [11.506, 0.504, 13.792], [10.901, 1.074, 6.683], [7.675, 10.938, 13.486], [5.147, 12.362, 4.606], [13.042, 3.83, 8.207], [1.992, 3.101, 14.285], [13.384, 0.433, 6.623], [11.354, 14.608, 1.458], [5.402, 1.896, 1.091], [2.062, 11.024, 10.523], [1.304, 12.523, 8.637]], "Sb": [[6.584, 8.653, 3.877], [13.224, 8.833, 2.764], [9.019, 13.267, 10.309], [7.556, 6.429, 7.696], [0.428, 5.393, 8.75], [8.907, 10.727, 3.277], [8.007, 5.266, 1.409], [13.538, 13.59, 8.775], [10.151, 1.694, 2.882], [9.525, 2.127, 13.13], [10.245, 3.543, 0.722], [4.077, 8.328, 12.074], [7.359, 3.631, 7.085], [11.971, 3.024, 10.583], [11.66, 5.009, 3.398], [6.415, 12.053, 6.967], [6.543, 13.079, 2.381], [7.664, 0.295, 14.286], [13.455, 5.296, 12.318], [12.176, 8.453, 9.65], [4.031, 6.019, 1.044], [1.29, 5.467, 4.302], [4.793, 10.755, 10.656], [5.249, 12.118, 13.161], [6.595, 14.312, 11.739], [0.849, 3.727, 11.091], [3.86, 3.071, 9.542], [11.061, 13.035, 12.395], [7.074, 6.804, 12.533], [10.984, 9.172, 4.576], [4.012, 10.171, 3.405], [9.884, 6.074, 12.625]], "Te": [[14.093, 2.857, 2.592], [6.938, 0.062, 7.53], [8.683, 10.096, 11.181], [3.903, 5.959, 9.827], [6.364, 4.357, 13.959], [3.154, 3.341, 1.926], [1.993, 7.218, 6.48], [13.238, 10.819, 10.833], [6.704, 3.081, 10.133], [0.422, 14.381, 0.372], [12.078, 6.811, 1.128], [2.536, 5.548, 13.4], [8.794, 9.11, 0.283], [13.46, 6.548, 4.952], [3.646, 1.566, 12.804], [4.192, 14.278, 1.379], [14.13, 9.628, 6.852], [0.319, 9.004, 13.913], [3.401, 14.226, 5.242], [12.123, 12.378, 4.523], [10.159, 5.243, 9.939], [9.536, 6.733, 4.339], [3.13, 14.377, 9.104], [5.961, 2.049, 3.771], [4.44, 3.371, 6.738], [10.953, 3.729, 6.466], [12.614, 11.127, 0.702], [1.797, 7.389, 2.346], [1.524, 12.51, 12.609], [0.129, 2.507, 6.853], [10.151, 10.962, 7.728], [4.292, 9.284, 0.054], [1.374, 11.536, 2.383], [10.107, 1.098, 9.245], [4.928, 9.108, 7.647], [5.251, 6.069, 4.205]]}}, "run_times": ["melt and quench on a learned NEP in LAMMPS, and an anneal on PET-MAD-S 1.6, 6 runs (97 to 103 atoms): 1,307 to 1,435 s each on 4 vCPUs (AMD EPYC).", "r²SCAN+rVV10 relaxation in VASP, 6 runs (97 to 103 atoms): 510 to 1,214 s each on 16 vCPUs (AMD EPYC, Intel Xeon).", "r²SCAN response to a field in VASP, with no result, 3 runs: 50 to 110 s each on 16 vCPUs (AMD EPYC, Intel Xeon).", "r²SCAN+rVV10 elastic constants in VASP, 6 runs (97 to 103 atoms): 642 to 2,006 s each on 16 vCPUs (AMD EPYC, Intel Xeon).", "HSE06 levels in VASP, 4 runs (97 to 103 atoms): 181 to 300 s each on 16 vCPUs (AMD EPYC, Intel Xeon).", "r²SCAN optical spectrum in VASP, 4 runs (97 to 103 atoms): 396 to 591 s each on 16 vCPUs (AMD EPYC, Intel Xeon).", "r²SCAN response to a field in VASP (103 atoms): 4,363 s on 16 vCPUs (AMD EPYC).", "r²SCAN+rVV10 force constants in VASP (103 atoms): 591 s on 16 vCPUs (AMD EPYC)."]}